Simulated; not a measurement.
{"formula": "InSe3", "space_group": "P1", "property": "band gap", "method": {"name": "HSE06, without phonons or spin–orbit coupling, but for the values that name the coupling", "program": "dft", "known_error": "In our tests on 150 semiconductors to which it gave 1 to 4 eV, HSE06 missed the measured gap by 0.3 eV on average, and was up to about 1 eV too narrow in ionic ones."}, "notes": ["HSE06's band edges were sought on its k-mesh, at points where the ground state's bands lie at or near their edges, and where its own levels pointed to a narrower gap. So a place that symmetry doesn't fix is usually taken from those bands, and is only rough.", "In our tests on 16 gaps under 4 eV, HSE06 with the coupling was 0.2 eV narrower than measured on average, and it can be 1 eV narrower in an ionic crystal.", "Coordinates of k are in the reciprocal axes of the conventional cell."], "structure": {"cell": {"a": 5.787, "b": 5.901, "c": 7.24, "alpha": 90.81, "beta": 93.73, "gamma": 104.61}, "sites": [["In", "1a", 0, 0, 0], ["In", "1a", 0.3507, 0.5969, 0.7395], ["Se", "1a", 0.0076, 0.5737, 0.946], ["Se", "1a", 0.4418, 0.2486, 0.9502], ["Se", "1a", 0.4413, 0.521, 0.4055], ["Se", "1a", 0.6388, 0.0351, 0.7521], ["Se", "1a", 0.8409, 0.7524, 0.4572], ["Se", "1a", 0.8791, 0.1167, 0.316]], "relaxed_in": "r²SCAN+rVV10", "starting_structure": "a calculated one from the Alexandria database"}, "values": {"band_gap_eV": 1.72, "gap_type": "indirect", "valence_top_at": "near k = (0.46, −0.31, 0.09)", "conduction_bottom_at": "near k = (0.26, −0.28, 0.02)", "least_direct_gap_eV": 1.81, "least_direct_gap_at": "near k = (0.26, −0.28, 0.02)", "band_gap_with_spin_orbit_eV": 1.66}, "ground_state": {"method": "r²SCAN+rVV10", "program": "dft", "energy_above_hull_meV_per_atom": 118, "band_gap_eV": 1.23, "magnetic_order": "none"}, "notes_on_the_results": {"notes": ["At their nearest, the two edges' k-points lie 0.23 Å⁻¹ apart.", "The gap with spin–orbit coupling is HSE06's, less the 0.06 eV that the coupling takes from the gap in r²SCAN on this structure.", "The remaining notes are on the crystal's structure and ground state.", "Another structure of this formula, one from Alexandria in space group P1 too but with its atoms arranged differently, lies 56 meV per atom below the crystal."]}, "run_times": {"this_property": ["HSE06 single point with band energies (8 atoms, 64 k-points, bands at 3 k-points): 47 s on 16 vCPUs (AMD EPYC).", "r²SCAN single point (8 atoms, 48 k-points): 14 s on 4 vCPUs (AMD EPYC).", "r²SCAN single point (8 atoms, 180 k-points): 17 s on 16 vCPUs (AMD EPYC).", "r²SCAN single point with band energies (8 atoms, 48 k-points, bands at 156 k-points): 17 s on 16 vCPUs (AMD EPYC).", "r²SCAN single point with band energies, 2 runs (8 atoms, 48 k-points): 16 s (bands at 15 k-points) and 21 s (bands at 31 k-points) on 4 vCPUs (AMD EPYC).", "r²SCAN+SOC single point with band energies (8 atoms, 48 k-points, with a search for the band edges over many further k-points): 44 s on 16 vCPUs (AMD EPYC).", "Together these used 37 vCPU-minutes.", "Of these, the runs added for a study of the band edges with spin–orbit coupling (methods run: r²SCAN, r²SCAN+SOC) used 24 vCPU-minutes.", "A calculation may also rest on runs that weren't added for it."]}}